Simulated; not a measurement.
{"property": "capture of carriers at a defect's level", "host": "germanium", "formula": "Ge", "space_group": "Fd-3m", "defect": "Si on a site of Ge next to a vacancy of Ge", "symbol": "Si_Ge–v_Ge", "level": "(0/-1)", "series": ["Capture at the levels of Si_Ge–v_Ge in germanium", "Capture at the (0/-1) level of Si_Ge in germanium, alone and with a neighbouring defect", "Capture at the (0/-1) level of v_Ge in germanium, alone and with a neighbouring defect"], "method": "Every value is calculated by DFT, and not measured, in our plane-wave PAW DFT code. Each is under its method's name: the screened hybrid HSE06; DD-r²SCAN, which is r²SCAN with a share of 1/ε∞ = 0.065 of unscreened exact exchange; the middle-range hybrid HISS; or plain r²SCAN, whose gap is too narrow. The cell has 216 sites, on the measured lattice (at 298 K, doi:10.1107/S0021889875010965), with a shifted 2×2×2 k-mesh and smooth cutoffs centred on 360 eV (HSE06 and HISS) and 390 eV (DD-r²SCAN and r²SCAN). The defect's runs and the band edges take large frozen cores for Ge. Each charge's start came from a search of many sites, shapes and spins in r²SCAN and HSE06, on an earlier build. HSE06 relaxed those starts. To find two states that a downhill path joins, one charge's structure is then given the other charge and relaxed. Each method relaxed both states at those spins, and followed each along the line through the minima, with closed shells kept unpolarised. Lower electronic states were searched for at both minima's structures, and not at the other points. The points take a looser SCF tolerance than the default, which moved a test's energy by under 0.2 meV. Where the carrier leaves its orbital on the defect, the difference of the two curves is extended as a straight line. Levels have Kumagai and Oba's correction (Phys. Rev. B 89, 195205), and count from that method's own band edges. Cross-sections follow Alkauskas, Yan and Van de Walle (Phys. Rev. B 90, 075202), on each method's anharmonic curves. All take HSE06's electron–phonon coupling with the bands within 26 meV of the edge, uncorrected for the cell's charge, and a point charge's Sommerfeld factor at HSE06's harmonic mean mass. That analysis is by our own code. There is no spin–orbit coupling, dispersion term, vibrational entropy or narrowing of the gap by vibrations.", "lab_check": {"result": "This kind missed most of the marks that were set before it was compared with measurements. Only its levels passed. The figures are HSE06's, mostly for Si, Ge and GaN, and no gate oxide or silicon nitride was checked.", "levels": "Passed in HSE06 and DD-r²SCAN, and missed in the other two. 55 of 57 were found, and missed by 0.13 eV on average (10% of the gap), and by up to 0.67. DD-r²SCAN's missed by 0.13, HISS's by 0.18 and r²SCAN's by 0.28. Differences within a host missed by 0.14 eV, which is 90% of their mean size, though those over 0.2 eV had the right sign in 93% of pairs. The only three in oxides (Ga₂O₃ and ZnO) were all about 0.4 eV too shallow (34 to 71% of their depth). HSE06's gaps of GaN and AlN are 8% too narrow, and the other hybrids' 5 to 16% too wide. Oxides' gaps may be further off.", "relaxation_energies": "Missed. 20 were too large by 0.17 eV on average (53% of the measured mean), as an offset and not a factor, and the other hybrids' were larger still. In GaN about 0.07 eV of that comes from how the measured ones are defined. Changes within a host were good to 28%, and those over 0.1 eV had the right sign in 96% of pairs. Ten phonon energies were 37% too low, largely as they leave out the ions beyond the cell.", "light": "Missed. All 16 energies were too low, by 0.45 eV on average (17%; DD-r²SCAN's missed by 12% and HISS's by 11%) and by up to 1.3 in ZnO, though changes over 0.2 eV within a host all had the right sign. Ten widths in GaN were within 11% on average, but their order was unreliable.", "cross_sections": "Missed badly. 30 of 44 got a value. The 16 that release under three times their relaxation energy were off by a median factor of 10, and by up to 10⁵. The other 14 were off by a median factor of about 6,000, and by up to 10¹⁰ or more, nearly all too low, as were all 7 at attractive centres.", "barriers": "Missed. The cross-sections' own had a value for only 11, which missed by 0.02 eV on average, or as much as their size. Of the 16 classical barriers on the curves, 8 were under 0.1 eV, and the rest were 0.12 to 2.3 eV. So a high barrier or a small cross-section here doesn't show that the real capture is slow."}, "known_error": "A random sample, of 69 levels of 25 defects, was repeated in HSE06 in a cell about twice as large, at one k-point. In gaps over 2 eV the levels moved by 0.3% of the gap on average, the relaxation energies by 1.5% of their mean and the barriers by 5% of theirs. In narrower gaps those were 1.3%, 7% and 27%, the last mostly in a few cases. Cross-sections typically moved under twofold, but at worst by over 10⁵ (in Ge). By the later, fuller set of those repeats, about one in nine distances between the minima, and one in seven Huang–Rhys factors, moved by 10% or more. Searching 26 crossings in all coordinates changed their barriers by about 20% of their mean, and lowered 5 by over 0.1 eV. In a small cell, VASP's HSE06 repeated 172 sums of the two relaxation energies to 0.3% of their mean in the wider gaps, and to 0.5% in the narrower. In one more it ended in another electronic state, and was 55% higher. A barrier that rests on an extended curve is rough. Searching 61 defects again, with three times the random moves, found a lower state at 7 of their 183 stable charges (4%).", "definitions": "Q is the mass-weighted distance along the straight line from the higher charge's minimum (x = 0) to the lower's (x = 1). A charge's relaxation energy is its energy at the other's structure above its own minimum. Its phonon energy is from the cell's curvature along Q about that minimum, and its Huang–Rhys factor counts the phonons in its relaxation. A barrier on the curves is the least classical energy at which the two states meet, with the carrier at its band's edge. Tunnelling or a crossing off the line can make a real activation energy far lower, and a repulsive centre's field adds to it. Marcus's is (released − λ)²/4λ, for the mean relaxation energy λ, where the two are within twofold. A capture is inverted if it releases more than the final charge's relaxation energy. Light's energies are vertical ones, between the level and that band's edge. They're given where they lie in the gap and both charges keep the carrier on the defect, and don't show that it glows. A width is at half height, for a Gaussian. It takes one vibration along the line for all those in the cell, and so is narrower than they would give wherever soft and stiff ones both take part. A cross-section is for direct capture by many phonons alone, into one final structure, and is the coefficient over √(3kT/m), with the density-of-states mass. It leaves out capture through excited or hydrogen-like states, other vibrations, Auger capture and light, so a real one can be far larger. The carrier is taken to be in its band, though many oxides trap holes by themselves. A host's atom between the sites, with an empty site beside it, has sometimes just swung aside by about 1 Å, with its bonds whole. A small v is a vacancy.", "notes_with_values_in_HSE06_unless_they_name_another_method": ["Some of these results are doubtful; see the notes after them."], "band_gap_eV": {"HSE06": 0.79, "DD-r²SCAN": 0.7, "HISS": 1.06, "r²SCAN": 0.45}, "level_above_valence_band_eV": {"HSE06": 0.22, "DD-r²SCAN": 0.2, "HISS": 0.27}, "distance_between_the_minima_u½Å": {"HSE06": 2.93, "DD-r²SCAN": 1.66, "HISS": 4.34}, "longest_move_of_an_atom_Å": {"HSE06": 0.16, "DD-r²SCAN": 0.08, "HISS": 0.29}, "states": [{"charge": 0, "net_spin_μB": 0, "structure_in_HSE06": "One Si lies 0.37 Å from a 4-fold site of Ge, with 3 Ge at 2.42 to 2.50 Å. A 4-fold site of Ge is empty, 2.15 Å from the Si.", "relaxation_energy_eV": {"HSE06": 0.05, "DD-r²SCAN": 0.03, "HISS": 0.13}, "phonon_energy_meV": {"HSE06": 8, "DD-r²SCAN": 9, "HISS": 8}, "Huang_Rhys_factor": {"HSE06": 7.1, "DD-r²SCAN": 3.0, "HISS": 16.0}}, {"charge": -1, "net_spin_μB": 1, "structure_in_HSE06": "One Si lies on a 4-fold site of Ge, with 3 Ge at 2.42 to 2.44 Å. A 4-fold site of Ge is empty, 2.22 Å from the Si.", "relaxation_energy_eV": {"HSE06": 0.04, "DD-r²SCAN": 0.01, "HISS": 0.17}, "phonon_energy_meV": {"HSE06": 9, "DD-r²SCAN": 10, "HISS": 10}, "Huang_Rhys_factor": {"HSE06": 4.0, "DD-r²SCAN": 0.83, "HISS": 17.0}}], "electron_capture": {"reaction": "Si_Ge–v_Ge(0) + e⁻ → Si_Ge–v_Ge(-1)", "centre": "neutral", "energy_released_eV": {"HSE06": 0.57, "DD-r²SCAN": 0.5, "HISS": 0.79}, "barrier_rests_on_an_extended_curve_in": "DD-r²SCAN and HISS", "barrier_on_the_curves_eV": {"HSE06": "not found, as too few points count", "DD-r²SCAN": 1.71, "HISS": 0.91}, "Marcus's_barrier_eV": {"HSE06": 1.56, "HISS": 0.69}, "emitted_light_eV": {"HSE06": 0.54, "DD-r²SCAN": 0.49, "HISS": 0.62}, "its_width_at_0_K_eV": {"HSE06": 0.03, "HISS": 0.09}, "absorbed_light_that_frees_the_carrier_eV": {"HSE06": 0.62, "DD-r²SCAN": 0.53, "HISS": 0.93}, "direct_multiphonon_cross_section_at_300_K_cm²": {"DD-r²SCAN": "under 1e-24", "HISS": "under 1e-24"}, "in_HSE06": {"coupling_eV_per_u½Å": 0.0039, "coupling_taken_at": "Si_Ge–v_Ge(-1)", "Sommerfeld_factor_at_300_K": 1.0}}, "hole_capture": {"reaction": "Si_Ge–v_Ge(-1) + h⁺ → Si_Ge–v_Ge(0)", "centre": "attractive", "energy_released_eV": {"HSE06": 0.22, "DD-r²SCAN": 0.2, "HISS": 0.27}, "barrier_rests_on_an_extended_curve_in": "HSE06, DD-r²SCAN and HISS", "barrier_on_the_curves_eV": {"HSE06": 0.22, "DD-r²SCAN": 0.38, "HISS": 0.07}, "Marcus's_barrier_eV": {"HSE06": 0.17, "HISS": 0.02}, "emitted_light_eV": {"HSE06": 0.17, "DD-r²SCAN": 0.18, "HISS": 0.14}, "its_width_at_0_K_eV": {"HSE06": 0.04, "DD-r²SCAN": 0.04, "HISS": 0.06}, "absorbed_light_that_frees_the_carrier_eV": {"HSE06": 0.26, "DD-r²SCAN": 0.21, "HISS": 0.44}, "no_cross_section": "No usable electron–phonon coupling was obtained."}, "agreement_between_methods": {"the_level_lies": {"in the gap's lower half": "HSE06, DD-r²SCAN and HISS"}, "the_lower_barrier_on_the_curves_is": {"the hole's": "DD-r²SCAN and HISS"}, "the_electron's_capture_is": {"inverted": "HSE06, DD-r²SCAN and HISS"}, "the_hole's_capture_is": {"inverted": "HSE06, DD-r²SCAN and HISS"}, "range_of_λ_among_the_hybrids_as_percent_of_its_mean": 188}, "atoms_in_HSE06": {"orbital_that_takes_the_carrier": "By Löwdin's projections at x = 0.5 and one k-point, which can make like atoms differ, it has 19% on Ge1 (mostly p) and 11% on Si1 (mostly p), and 25% on the half of the atoms that is furthest from the defect.", "bonds_and_near_distances_that_change_most_Å_from_0_to_-1": ["Ge1–Si1 3.140 → 3.353", "Ge3–Ge2 3.140 → 3.038", "Ge1–Ge2 3.471 → 3.372", "Ge6–Si1 2.504 → 2.443", "Ge1–Ge7 2.591 → 2.538", "Ge8–Ge6 2.522 → 2.480", "Ge7–Ge9 2.518 → 2.478", "Ge9–Ge11 2.489 → 2.466", "Ge8–Ge10 2.488 → 2.465"], "shortest_distances_between_a_vacancy's_neighbours_Å": ["Ge–Ge 3.14 → 3.04 (4.00 in the perfect crystal)", "Ge–Si 3.14 → 3.35 (4.00 in the perfect crystal)", "Ge–Ge 3.47 → 3.37 (4.00 in the perfect crystal)", "Ge–Ge 3.47 → 3.37 (4.00 in the perfect crystal)", "Ge–Si 3.57 → 3.54 (4.00 in the perfect crystal)", "Ge–Si 3.57 → 3.54 (4.00 in the perfect crystal)"], "columns": "atom | place at x = 0, in Å from the defect's middle | move to x = 1, in Å | moments at x = 0 and 1, in μB", "nearest_atoms": ["Si1 | 0.70 -0.58 0.58 | -0.07 -0.10 0.10 | 0.00 0.27", "Ge1 | 0.65 1.65 -1.65 | -0.12 0.05 -0.05 | 0.00 0.10", "Ge2 | -2.06 -0.54 -1.69 | 0.03 0.03 0.04 | 0.00 0.01", "Ge3 | -2.06 1.69 0.54 | 0.03 -0.04 -0.03 | 0.00 0.01", "Ge4 | 2.11 -2.18 -0.56 | -0.02 0.00 0.03 | 0.00 0.02", "Ge5 | 2.11 0.56 2.18 | -0.02 -0.03 0.00 | 0.00 0.02", "Ge6 | -0.65 -2.07 2.07 | 0.01 -0.08 0.08 | 0.00 0.05", "Ge7 | -0.66 3.23 -3.23 | 0.04 0.06 -0.06 | 0.00 0.05", "Ge8 | 0.70 -3.58 3.58 | 0.00 -0.05 0.05 | 0.00 0.04", "Ge9 | 0.70 4.72 -4.72 | 0.00 0.04 -0.04 | 0.00 0.03", "Ge10 | -0.69 -5.03 5.03 | 0.00 -0.03 0.03 | 0.00 0.01", "Ge11 | -0.69 6.18 -6.18 | 0.00 0.03 -0.03 | 0.00 0.01"]}, "curves_in_HSE06": {"columns": "x | Q in u½Å | the cell's energy in eV above its own minimum, of Si_Ge–v_Ge(0) | of Si_Ge–v_Ge(-1). Brackets mark a point that the curve leaves out, as one charge's electrons are changing their state there or before it, and a dash one that wasn't obtained.", "points": ["-4.62 | -13.53 | 2.688 | –", "-3.72 | -10.90 | 1.468 | –", "-2.73 | -8.00 | 0.666 | –", "-1.58 | -4.63 | 0.186 | (0.212)", "0.00 | 0.00 | 0.000 | 0.036", "0.25 | 0.73 | 0.004 | 0.024", "0.50 | 1.47 | 0.014 | 0.021", "0.75 | 2.20 | 0.030 | 0.005", "1.00 | 2.93 | 0.053 | 0.000", "2.28 | 6.69 | (0.279) | 0.139", "3.66 | 10.74 | (0.867) | 0.670", "4.69 | 13.75 | – | 1.427", "5.79 | 16.96 | – | 2.614"]}, "host_crystal": {"primitive_cell_Å": ["0.0000 2.8289 -2.8289", "-2.8285 -2.8288 0.0000", "0.0000 2.8289 2.8289"], "supercell_matrix": [[3, 6, 3], [3, 0, 3], [3, 0, -3]], "nearest_image_Å": 17, "means_over_directions_in_HSE06": {"optical_permittivity": 15.36, "static_permittivity": 15.4}, "masses_of_one_band_and_valley_in_HSE06": {"electron": {"density_of_states": 0.21, "harmonic_mean": 0.12}, "hole": {"density_of_states": 0.39, "harmonic_mean": 0.077}}}, "notes_on_the_results": {"notes_with_values_in_HSE06_unless_they_name_another_method": ["In the search for starts Si_Ge–v_Ge(0) had another spin within 0.1 eV, so its spin is undecided.", "At the other charge's structure Si_Ge–v_Ge(0) has a lower electronic state than the one whose values are given: by 0.06 eV in HISS (net spin 0 μB).", "This Si_Ge–v_Ge(-1) lies 0.02 eV above the lowest that was found at that charge. The level between the two charges' lowest states is at 0.20 eV from the valence band's edge.", "In the search for starts Si_Ge–v_Ge(-1) had another spin within 0.1 eV, so its spin is undecided.", "In the search for starts this pair at 0 and -1 lay above its separated parts at every Fermi level, so there it isn't bound, and would last only while they can't move.", "In HSE06 part of the carrier's orbital lies far from the defect's middle, so its values may depend on the cell's size.", "In DD-r²SCAN the curves leave out one or more points at or between the minima, from where the energy or slope breaks from their trend, so barriers beyond that are less sure.", "In DD-r²SCAN the carrier's orbital reaches across much of the cell, so its values may depend on the cell's size.", "In r²SCAN a carrier spread over the cell on relaxing, so there are no values."]}, "run_times": ["HSE06 relaxation and search for lower electronic states in our DFT code, 3 runs (215 atoms): 36 to 65 s each on one H100.", "HSE06 in our DFT code: both charges' relaxations, the points of both curves, and the searches for lower electronic states (215 atoms): 350 s on one H100.", "HSE06 relaxation of the perfect supercell, and band edges in the primitive cell, in our DFT code (216 atoms): 15 s on one H100.", "HSE06 electron–phonon couplings with the band edges in our DFT code (215 atoms): 263 s on one H100.", "DD-r²SCAN in our DFT code: both charges' relaxations, the points of both curves, and the searches for lower electronic states (215 atoms): 624 s on one H100.", "DD-r²SCAN relaxation of the perfect supercell, and band edges in the primitive cell, in our DFT code (216 atoms): 21 s on one H200.", "HISS in our DFT code: both charges' relaxations, the points of both curves, and the searches for lower electronic states (215 atoms): 534 s on one H100.", "HISS relaxation of the perfect supercell, and band edges in the primitive cell, in our DFT code (216 atoms): 36 s on one H200.", "r²SCAN in our DFT code: both charges' relaxations, the points of both curves, and the searches for lower electronic states (215 atoms): 4,568 s on 32 vCPUs (AMD EPYC 9755).", "r²SCAN relaxation of the perfect supercell, and band edges in the primitive cell, in our DFT code (216 atoms): 46 s on 32 vCPUs (AMD EPYC)."]}